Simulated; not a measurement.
{"formula": "Ti3ZnAl2", "space_group": "Cmmm", "property": "relaxed structure and formation energy", "method": {"name": "r²SCAN", "program": "our DFT code", "known_error": "On alloys and other crystals with few anions or none in our tests, it missed measured formation enthalpies by 0.05 eV per atom and volumes by 1.5% on average. Its competing phases and elements may have used any of our builds. Put on one zero, their energies agreed within 0.13 meV per atom in nine of ten, but about one magnetic run in fifty ended in another state."}, "notes": ["A learned potential took the relaxation's first steps, and DFT finished it. No distortion of lower symmetry was looked for, except any that an order of spins or orbitals brings, so the crystal may be unstable against one.", "The hull is built from a list of measured and predicted phases of these elements, in the same method. Most of those were relaxed by a learned potential and then loosely by DFT, which in a few left the potential's cell as it was.", "In our tests the cohesive energies of 22 transition metals missed by 0.4 eV per atom on average, and a compound carries its elements' errors in proportion.", "The states at the Fermi level are averaged over about 0.1 eV.", "A label such as Ti1 counts that element's sites, in the structure's order.", "The formation energy is relative to ω-Ti (lower in r²SCAN than its usual form), hcp Zn and fcc Al.", "r²SCAN can give a metal moments that are too large, or that the real one lacks, and can choose the wrong order."], "structure": {"cell": {"a": 3.931, "b": 11.793, "c": 4.136}, "sites": [["Ti", "2a", 0, 0, 0], ["Ti", "4i", 0, 0.3337, 0], ["Zn", "2c", 0.5, 0, 0.5], ["Al", "4j", 0, 0.1645, 0.5]], "relaxed_in": "r²SCAN", "before_relaxation": {"source": "a calculated one from the Alexandria database", "space_group": "Cmmm", "cell": {"a": 3.95, "b": 11.872, "c": 4.079}, "sites": [["Ti", "2a", 0, 0, 0], ["Ti", "4i", 0, 0.3329, 0], ["Zn", "2c", 0.5, 0, 0.5], ["Al", "4j", 0, 0.1653, 0.5]]}}, "values": {"formation_energy_eV_per_atom": -0.39, "energy_above_hull_meV_per_atom": 0, "cohesive_energy_eV_per_atom": 4.17, "band_gap_eV": 0.0, "states_at_fermi_level_per_eV_per_atom": 0.32, "unenhanced_sommerfeld_coefficient_mJ_per_K2_per_mol_of_atoms": 0.76, "density_g_per_cm3": 4.55, "volume_Å3_per_atom": 15.98, "magnetic_order": "antiferromagnetic", "kind_of_order_is_decided_in_this_method": true, "net_moment_μB_per_formula_unit": 0.0, "dimensions_of_bonding": 3, "is_polar": false, "nearest_neighbours_Å": {"Zn–Al": 2.76, "Ti–Ti": 2.78}, "neighbours": {"Ti1": "4 Ti at 2.78 Å, 4 Al at 2.84 Å and 4 Zn at 2.85 Å [cuboctahedron]", "Ti2": "4 Ti (2 at 2.78 and 2 at 2.79 Å), 2 Zn at 2.85 Å and 6 Al (4 at 2.85 and 2 at 2.87 Å) [cuboctahedron]", "Zn": "4 Al at 2.76 Å and 8 Ti at 2.85 Å [cuboctahedron]", "Al": "2 Zn at 2.76 Å, 2 Al at 2.82 Å and 8 Ti (2 at 2.84, 4 at 2.85 and 2 at 2.87 Å) [cuboctahedron]"}, "shortest_distances_of_other_pairs_Å": {"Zn–Zn": 3.93}, "lowest_mixture_of_other_formulas": [{"formula": "Ti4ZnAl3", "space_group": "P4/mmm", "share_of_atoms": 0.833, "formation_energy_eV_per_atom": -0.401, "structure_is_from": "Alexandria"}, {"formula": "Ti4Zn3Al", "space_group": "Pmmm", "share_of_atoms": 0.167, "formation_energy_eV_per_atom": -0.311, "structure_is_from": "Alexandria"}], "energy_above_that_mixture_meV_per_atom": -4}, "repeats": [{"of": "relaxation and ground state", "report": ["VASP relaxed Ti₃ZnAl₂ again in r²SCAN, from our DFT code's structure but with its own starting spins, with VASP's own PAW files and energies of the elements. Our DFT code's values are in brackets.", "It has space group Cmmm, with a = 3.933 Å (3.931 Å), b = 11.797 Å (11.793 Å), c = 4.137 Å (4.136 Å).", "Formation energy: −0.392 eV per atom (−0.390).", "Volume: 15.99 Å³ per atom (15.98).", "Gap: 0.00 eV (0.00).", "Net moment: 0.00 μB per formula unit (0.00).", "Largest site moment: 0.87 μB (0.86).", "Magnetism: antiferromagnetic, with no net moment. Spins are parallel out to 3.94 Å, and opposed in all of the Ti1–Ti1 pairs at 4.14 Å and in all of the Ti2–Ti2 pairs at 4.14 Å. The spins form alternating (001) layers, 4.1 Å apart. The moments within atomic spheres, whose radii are about 0.4 of each atom's shortest bond and so grow with it, are Ti1 ±0.87, Ti2 ±0.84 μB.", "This is the lowest state found from 14 collinear starts. On the structure relaxed from parallel spins, rougher runs with fewer k-points give the states these energies in meV per Ti, by the share of pairs that are opposed: this order (none of Ti1–Ti2 at 2.78 Å, none of Ti2–Ti2 at 2.79 Å and all of Ti1–Ti1 at 4.13 Å), −16.5; none of Ti1–Ti2 at 2.78 Å, all of Ti2–Ti2 at 2.79 Å and all of Ti1–Ti1 at 4.13 Å, −11.9; parallel, 0; all of Ti1–Ti2 at 2.78 Å, none of Ti2–Ti2 at 2.79 Å and all of Ti1–Ti1 at 4.13 Å (0.5 μB on Ti), +14.1. With each relaxed and with the full k-points, this state lies 17.6 meV per Ti below parallel spins. The list leaves out further states, from +2.6 up."], "run_times": {"this_calculation": ["The learned potential PET-OMat, finite-difference Hessian to precondition DFT's relaxation, 5 runs: from 10 s (6 atoms) to 12 s (12 atoms) on 4 vCPUs, summing to 52 s."]}}], "notes_on_the_results": {"notes": ["Another structure of this formula, one from Alexandria in space group P4/mmm, lies 3 meV per atom above the crystal, which counts as a tie, and has nearly the same volume."]}, "run_times": {"relaxation_and_ground_state": ["The learned potential PET-MAD, first guess at the structure, which DFT may not use (6 atoms): 11 s on 4 vCPUs (Intel Xeon).", "Our DFT code, r²SCAN single point, 9 runs (6 atoms): from 6 s (480 k-points, light settings) to 40 s (864 k-points, spin-polarised) on 4 vCPUs, summing to 2.6 min.", "Our DFT code, r²SCAN single point, 12 runs (12 atoms, spin-polarised): from 4 s (240 k-points, light settings) to 15 s (480 k-points) on 16 vCPUs (AMD EPYC), summing to 1.8 min.", "Our DFT code, r²SCAN relaxation, 4 runs (spin-polarised): from 14 s (6 atoms, 400 k-points, 7 steps) to 21 s (12 atoms, 480 k-points, 4 steps) on 16 vCPUs (AMD EPYC), summing to 70 s.", "Our DFT code, r²SCAN single point with band energies (12 atoms, 432 k-points, bands at 217 k-points, spin-polarised): 19 s on 16 vCPUs (AMD EPYC).", "Together these used 64 vCPU-minutes."]}}